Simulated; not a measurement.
{"formula": "K2Ag2GeSe4", "space_group": "Fddd", "property": "orbital make-up of the electronic states", "method": {"name": "r²SCAN+rVV10, with Löwdin's projections of the states", "program": "our DFT code", "known_error": "In our tests on 61 crystals, our DFT code and VASP agreed within 0.05 eV on a centre and 1 point on a share nine times in ten, but another choice of orbitals often changes a share by 10 to 60% of itself, and typically moves a centre by 0.1 eV, or by 0.3 for an early metal's d and 0.7 for a metal's p."}, "notes": ["Our DFT code projects the states on free atoms' orbitals, made orthogonal by Löwdin's method, and our own script averages over energy, so counts and shares are approximate.", "A shell's centre is the mean energy of the middle 80% of its filled states, over all its element's atoms, and its marks are the means around their 10% and 90% points. Its count includes its share of the bonds, so a formally empty shell has one too.", "Energies are from the valence-band top, and states are counted down to −12 eV, or −17 for K 3p, Ge 4s, Ge 4p and Se 4p. A shell may have gaps between its marks, so its centre is a mean and needn't be a level. Weight in a distant band can pull a mark far out, and the centre too.", "The shares of the highest filled and the lowest empty state are means over any states that are degenerate with them. Those within 0.3 eV can differ, since a flatter band nearby can outweigh that state.", "The rest of the states lies in shells that aren't named, such as most elements' outer s, or in no orbital, as between the atoms. Most metals' empty p shells aren't projected on, so their neighbours' counts and shares take in part of that weight.", "These states are calculated without spin–orbit coupling, which would split Se 4p.", "The remaining notes are on the crystal's structure and ground state.", "r²SCAN+rVV10 puts Cu's and Ag's filled d levels too high, so such a compound's gap is typically 0.6 to 1.1 eV too narrow, and can close."], "values": {"filled_shells": {"K 3p": {"electrons_per_atom": 6.0, "centre_eV": -13.54, "lower_mark_eV": -13.7, "upper_mark_eV": -13.3}, "Ag 4d": {"electrons_per_atom": 9.8, "centre_eV": -3.37, "lower_mark_eV": -4.3, "upper_mark_eV": -2.0}, "Ge 4s": {"electrons_per_atom": 1.3, "centre_eV": -9.32, "lower_mark_eV": -13.9, "upper_mark_eV": -6.1}, "Ge 4p": {"electrons_per_atom": 2.3, "centre_eV": null, "lower_mark_eV": null, "upper_mark_eV": -1.9}, "Se 4p": {"electrons_per_atom": 4.8, "centre_eV": -2.14, "lower_mark_eV": -4.9, "upper_mark_eV": -0.6}}, "shares_within_0.3_eV_of_the_valence_band_top_percent": {"Se 4p": 68, "Ag 4d": 21, "Ge 4p": 1, "the rest": 9}, "shares_within_0.3_eV_of_the_conduction_band_bottom_percent": {"Se 4p": 48, "Ge 4s": 24, "Ag 4d": 4, "Ge 4p": 1, "the rest": 23}, "shares_of_the_highest_filled_state_percent": {"Se 4p": 69, "Ag 4d": 22, "the rest": 9}, "shares_of_the_lowest_empty_state_percent": {"Se 4p": 43, "Ge 4s": 24, "Ag 4d": 4, "the rest": 29}}, "structure": {"origin_choice": 2, "cell": {"a": 6.613, "b": 13.646, "c": 21.678}, "sites": [["K", "16g", 0.125, 0.125, 0.3111], ["Ag", "16g", 0.125, 0.125, 0.552], ["Ge", "8a", 0.125, 0.125, 0.125], ["Se", "32h", 0.07, 0.267, 0.4371]], "relaxed_in": "r²SCAN+rVV10", "starting_structure": "a calculated one from the Materials Project"}, "ground_state": {"method": "r²SCAN+rVV10", "program": "our DFT code", "energy_above_hull_meV_per_atom": 0, "magnetic_order": "none"}, "notes_on_the_results": {"notes": ["Part of Ge 4p lies far down, among the s bands, which pull its lower mark down to −12.5 eV, and can pull its centre too, which comes out at −5.42 eV, so neither is given as a value.", "The highest energy at which K 3p holds most of the states is −13.18 eV, and the next band begins 0.45 eV above that."]}, "run_times": {"this_property": ["Our DFT code, r²SCAN+rVV10 single point with density of states (18 atoms, 5×5×5 k-mesh, 10×10×10 k-mesh for the density of states): 86 s on 16 vCPUs (AMD EPYC)."]}}